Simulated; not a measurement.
{"formula": "ScPSe2S2", "space_group": "P-1", "property": "orbital make-up of the electronic states", "method": {"name": "r²SCAN+rVV10, with Löwdin's projections of the states", "program": "our DFT code", "known_error": "In our tests on 61 crystals, our DFT code and VASP agreed within 0.05 eV on a centre and 1 point on a share nine times in ten, but another choice of orbitals often changes a share by 10 to 60% of itself, and typically moves a centre by 0.1 eV, or by 0.3 for an early metal's d and 0.7 for a metal's p."}, "notes": ["Our DFT code projects the states on free atoms' orbitals, made orthogonal by Löwdin's method, and our own script averages over energy, so counts and shares are approximate.", "A shell's centre is the mean energy of the middle 80% of its filled states, over all its element's atoms, and its marks are the means around their 10% and 90% points. Its count includes its share of the bonds, so a formally empty shell has one too.", "Energies are from the valence-band top, and states are counted down to −17 eV. A shell may have gaps between its marks, so its centre is a mean and needn't be a level. Weight in a distant band can pull a mark far out, and the centre too.", "The shares of the highest filled and the lowest empty state are means over any states that are degenerate with them. Those within 0.3 eV can differ, since a flatter band nearby can outweigh that state.", "The rest of the states lies in shells that aren't named, such as most elements' outer s, or in no orbital, as between the atoms. Most metals' empty p shells aren't projected on, so their neighbours' counts and shares take in part of that weight.", "The d shell of Sc is wide enough to take in part of the neighbours' states, so its weight in the filled states can be too high.", "These states are calculated without spin–orbit coupling, which would split Se 4p.", "The remaining notes are on the crystal's structure and ground state.", "The gap in r²SCAN+rVV10 is typically 20 to 30% too narrow, by our tests."], "values": {"filled_shells": {"Sc 3d": {"electrons_per_atom": 1.6, "centre_eV": null, "lower_mark_eV": null, "upper_mark_eV": -0.6}, "P 3p": {"electrons_per_atom": 2.9, "centre_eV": null, "lower_mark_eV": null, "upper_mark_eV": -3.9}, "Se 4p": {"electrons_per_atom": 4.4, "centre_eV": -2.13, "lower_mark_eV": -5.6, "upper_mark_eV": -0.5}, "S 3p": {"electrons_per_atom": 4.6, "centre_eV": -2.92, "lower_mark_eV": -6.0, "upper_mark_eV": -1.0}}, "shares_within_0.3_eV_of_the_valence_band_top_percent": {"Se 4p": 72, "S 3p": 17, "Sc 3d": 7, "P 3p": 1, "the rest": 3}, "shares_within_0.3_eV_of_the_conduction_band_bottom_percent": {"Sc 3d": 49, "Se 4p": 19, "S 3p": 8, "P 3p": 2, "the rest": 22}, "shares_of_the_highest_filled_state_percent": {"Se 4p": 70, "S 3p": 19, "Sc 3d": 9, "the rest": 3}, "shares_of_the_lowest_empty_state_percent": {"Sc 3d": 46, "Se 4p": 19, "S 3p": 8, "P 3p": 1, "the rest": 26}}, "structure": {"cell": {"a": 6.354, "b": 6.606, "c": 6.871, "alpha": 86.88, "beta": 89.64, "gamma": 80.6}, "sites": [["Sc", "2i", 0.2081, 0.19, 0.062], ["P", "2i", 0.3057, 0.769, 0.8077], ["Se", "2i", 0.1092, 0.5264, 0.7731], ["Se", "2i", 0.4174, 0.2622, 0.3793], ["S", "2i", 0.0745, 0.0243, 0.7521], ["S", "2i", 0.406, 0.7862, 0.09]], "relaxed_in": "r²SCAN+rVV10", "starting_structure": "a calculated one from the Open Quantum Materials Database"}, "ground_state": {"method": "r²SCAN+rVV10", "program": "our DFT code", "energy_above_hull_meV_per_atom": 5, "magnetic_order": "none"}, "notes_on_the_results": {"notes": ["Part of Sc 3d lies far down, among the s bands, which pull its lower mark down to −9.0 eV, and can pull its centre too, which comes out at −2.40 eV, so neither is given as a value.", "Part of P 3p lies far down, among the s bands, which pull its lower mark down to −13.2 eV, and can pull its centre too, which comes out at −7.36 eV, so neither is given as a value."]}, "run_times": {"this_property": ["Our DFT code, r²SCAN+rVV10 single point with density of states (12 atoms, 4×4×4 k-mesh, 648-point k-mesh for the density of states): 40 s on 16 vCPUs (AMD EPYC)."]}}